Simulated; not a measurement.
{"material": "amorphous GeO₂ on GaN", "family": "amorphous insulators on GaN and silicon carbide", "design": {"channel": "GaN", "host": "Ge", "guest": null, "share": 0.3, "nitrogen": 0}, "what": "one periodic stack of amorphous GeO₂ and GaN(0001), with two interfaces", "formula": "Ga120Ge40H18N120O89", "method": "Quenched from the melt with the learned potential PET-MAD, and partly relaxed in r²SCAN with the channel's inner planes held. The barriers use this stack's line-up, HSE06 edges for the channel, and dielectric-dependent PBE0 edges for the vibrating glass. The channel is two mirrored halves, whose backs are capped with hydrogen and face each other across a gap.", "check_against_measurements": {"summary": "Barriers for holes were compared with 18 photoemission values from three groups, mostly of simple oxides on GaN. A change of insulator within one group's values was 0.63 eV off, against 1.03 eV for predicting no change, but among the metal oxides alone it was hardly better than predicting no change. Barriers for electrons failed the same check (1.6 eV off, no better than no change), and oxynitrides, the interface's own dipole and the other properties are unchecked.", "properties": {"barrier for holes": {"bar": "missed, with an error in a change of 0.63 eV, where 0.5 was allowed and predicting no change gives 1.03", "least_change_taken_as_resolved": "0.65 eV"}}, "failed": {"barrier for electrons": "an error in a change of 1.63 eV, against a bar of 0.50 and 1.60 for predicting no change"}}, "known_limit": "Against 12 measured cases on GaN and SiC, ten of this method's conduction edges were within about 0.8 eV, as often high as low. MgO's was about 3 eV too low, and that of an oxide of Al and Ti 1.5 eV too high. So a change in the barrier for electrons between insulators was no better than predicting none.", "caveats": ["By our own rule, a cell is partly crystallised if its cations' strongest Bragg peak is over half a perfect crystal's. Glassy ones have 0.15 to 0.4 of it, and some lie between.", "The hybrid's gaps of these glasses can miss those of real films by about 2 eV either way. Silica's is 9.9 eV against a measured 8.9 (Afanas'ev and Stesmans, 2000), and MgO's barriers on GaN are 2.3 eV for holes and 0.1 for electrons, against a measured 1.2 and 2.8 (Supardan and colleagues, 2019)."], "quench_ps": 13.8, "partly_crystallised": false, "strongest_bragg_peak_of_the_cations": 0.239, "barriers_ev": {"electrons": 1.192, "holes": 2.299}, "r2scan_gap_at_one_k_point_ev": 2.266, "largest_force_left_ev_angstrom": 0.022, "structure_from_learned_potential": {"lattice_angstrom": [[9.567, 5.524, 0.0], [-9.567, 5.524, 0.0], [0.0, 0.0, 47.93]], "sites_fractional": [["Ga", 0.0036, 0.4926, 0.5812], ["Ga", 0.1626, 0.8331, 0.5847], ["Ga", 0.9989, 0.0031, 0.5857], ["Ga", 0.1729, 0.3329, 0.5857], ["Ga", 0.3344, 0.6648, 0.5877], ["Ga", 0.3377, 0.1706, 0.5856], ["Ga", 0.5024, 0.4997, 0.5871], ["Ga", 0.668, 0.8363, 0.5879], ["Ga", 0.4967, 0.9965, 0.5811], ["Ga", 0.6694, 0.3341, 0.5855], ["Ga", 0.8371, 0.6593, 0.5892], ["Ga", 0.8346, 0.1666, 0.5848], ["N", 0.1704, 0.6696, 0.5726], ["N", 0.33, 0.9988, 0.5714], ["N", 0.1695, 0.164, 0.572], ["N", 0.3386, 0.5035, 0.5722], ["N", 0.4997, 0.8294, 0.5722], ["N", 0.5031, 0.3345, 0.5719], ["N", 0.6737, 0.6712, 0.5745], ["N", 0.8311, 0.9983, 0.5718], ["N", 0.665, 0.166, 0.5713], ["N", 0.8359, 0.4991, 0.5713], ["N", 0.9956, 0.8323, 0.5735], ["N", 0.0043, 0.3243, 0.5703], ["Ga", 0.1687, 0.6681, 0.5314], ["Ga", 0.3323, 0.0003, 0.5308], ["Ga", 0.167, 0.1663, 0.5315], ["Ga", 0.3346, 0.5008, 0.5318], ["Ga", 0.5003, 0.8313, 0.5315], ["Ga", 0.5005, 0.3338, 0.5315], ["Ga", 0.6682, 0.6679, 0.5329], ["Ga", 0.8325, 0.9991, 0.5316], ["Ga", 0.6672, 0.1676, 0.5308], ["Ga", 0.8328, 0.5006, 0.5311], ["Ga", 0.9981, 0.8328, 0.5321], ["Ga", 0.0007, 0.3309, 0.5304], ["N", 0.0, 0.5, 0.5178], ["N", 0.1667, 0.8333, 0.5178], ["N", 0.0, 0.0, 0.5178], ["N", 0.1667, 0.3333, 0.5178], ["N", 0.3333, 0.6667, 0.5178], ["N", 0.3333, 0.1667, 0.5178], ["N", 0.5, 0.5, 0.5178], ["N", 0.6667, 0.8333, 0.5178], ["N", 0.5, 0.0, 0.5178], ["N", 0.6667, 0.3333, 0.5178], ["N", 0.8333, 0.6667, 0.5178], ["N", 0.8333, 0.1667, 0.5178], ["Ga", 0.0, 0.5, 0.477], ["Ga", 0.1667, 0.8333, 0.477], ["Ga", 0.0, 0.0, 0.477], ["Ga", 0.1667, 0.3333, 0.477], ["Ga", 0.3333, 0.6667, 0.477], ["Ga", 0.3333, 0.1667, 0.477], ["Ga", 0.5, 0.5, 0.477], ["Ga", 0.6667, 0.8333, 0.477], ["Ga", 0.5, 0.0, 0.477], ["Ga", 0.6667, 0.3333, 0.477], ["Ga", 0.8333, 0.6667, 0.477], ["Ga", 0.8333, 0.1667, 0.477], ["N", 0.1667, 0.6667, 0.4637], ["N", 0.3333, 1.0, 0.4637], ["N", 0.1667, 0.1667, 0.4637], ["N", 0.3333, 0.5, 0.4637], ["N", 0.5, 0.8333, 0.4637], ["N", 0.5, 0.3333, 0.4637], ["N", 0.6667, 0.6667, 0.4637], ["N", 0.8333, 1.0, 0.4637], ["N", 0.6667, 0.1667, 0.4637], ["N", 0.8333, 0.5, 0.4637], ["N", 0.0, 0.8333, 0.4637], ["N", 1.0, 0.3333, 0.4637], ["Ga", 0.1667, 0.6667, 0.4228], ["Ga", 0.3333, 1.0, 0.4228], ["Ga", 0.1667, 0.1667, 0.4228], ["Ga", 0.3333, 0.5, 0.4228], ["Ga", 0.5, 0.8333, 0.4228], ["Ga", 0.5, 0.3333, 0.4228], ["Ga", 0.6667, 0.6667, 0.4228], ["Ga", 0.8333, 1.0, 0.4228], ["Ga", 0.6667, 0.1667, 0.4228], ["Ga", 0.8333, 0.5, 0.4228], ["Ga", 0.0, 0.8333, 0.4228], ["Ga", 1.0, 0.3333, 0.4228], ["N", 0.0, 0.5, 0.4095], ["N", 0.1667, 0.8333, 0.4095], ["N", 0.0, 0.0, 0.4095], ["N", 0.1667, 0.3333, 0.4095], ["N", 0.3333, 0.6667, 0.4095], ["N", 0.3333, 0.1667, 0.4095], ["N", 0.5, 0.5, 0.4095], ["N", 0.6667, 0.8333, 0.4095], ["N", 0.5, 0.0, 0.4095], ["N", 0.6667, 0.3333, 0.4095], ["N", 0.8333, 0.6667, 0.4095], ["N", 0.8333, 0.1667, 0.4095], ["Ga", 0.0, 0.5, 0.3686], ["Ga", 0.1667, 0.8333, 0.3686], ["Ga", 0.0, 0.0, 0.3686], ["Ga", 0.1667, 0.3333, 0.3686], ["Ga", 0.3333, 0.6667, 0.3686], ["Ga", 0.3333, 0.1667, 0.3686], ["Ga", 0.5, 0.5, 0.3686], ["Ga", 0.6667, 0.8333, 0.3686], ["Ga", 0.5, 0.0, 0.3686], ["Ga", 0.6667, 0.3333, 0.3686], ["Ga", 0.8333, 0.6667, 0.3686], ["Ga", 0.8333, 0.1667, 0.3686], ["N", 0.1667, 0.6667, 0.3553], ["N", 0.3333, 1.0, 0.3553], ["N", 0.1667, 0.1667, 0.3553], ["N", 0.3333, 0.5, 0.3553], ["N", 0.5, 0.8333, 0.3553], ["N", 0.5, 0.3333, 0.3553], ["N", 0.6667, 0.6667, 0.3553], ["N", 0.8333, 1.0, 0.3553], ["N", 0.6667, 0.1667, 0.3553], ["N", 0.8333, 0.5, 0.3553], ["N", 0.0, 0.8333, 0.3553], ["N", 1.0, 0.3333, 0.3553], ["H", 0.3333, 1.0, 0.334], ["H", 0.1667, 0.1667, 0.334], ["H", 0.3333, 0.5, 0.334], ["H", 0.5, 0.8333, 0.334], ["H", 0.6667, 0.6667, 0.334], ["H", 0.6667, 0.1667, 0.334], ["H", 0.8333, 0.5, 0.334], ["H", 0.0, 0.8333, 0.334], ["H", 1.0, 0.3333, 0.334], ["Ga", 0.9986, 0.5033, 0.0063], ["Ga", 0.1703, 0.8409, 0.0022], ["Ga", 0.0027, 0.0015, 0.0014], ["Ga", 0.1683, 0.334, 0.9986], ["Ga", 0.3304, 0.6664, 0.0008], ["Ga", 0.336, 0.1743, 0.9979], ["Ga", 0.5081, 0.5113, 0.9963], ["Ga", 0.6634, 0.84, 0.9986], ["Ga", 0.5025, 0.0058, 0.0025], ["Ga", 0.662, 0.3339, 0.997], ["Ga", 0.8408, 0.6717, 0.9998], ["Ga", 0.8338, 0.1698, 0.9998], ["N", 0.1654, 0.6706, 0.0146], ["N", 0.3358, 0.0076, 0.0139], ["N", 0.169, 0.1701, 0.0135], ["N", 0.3369, 0.5017, 0.0118], ["N", 0.4978, 0.8339, 0.0137], ["N", 0.5023, 0.3434, 0.0122], ["N", 0.6731, 0.6765, 0.0115], ["N", 0.8317, 0.0007, 0.0129], ["N", 0.6708, 0.1744, 0.0136], ["N", 0.829, 0.4985, 0.0131], ["N", 0.0032, 0.8357, 0.0153], ["N", 0.0022, 0.3372, 0.0134], ["Ga", 0.1677, 0.6683, 0.0553], ["Ga", 0.3337, 0.0022, 0.0543], ["Ga", 0.168, 0.1672, 0.0537], ["Ga", 0.3345, 0.4992, 0.0531], ["Ga", 0.5003, 0.8334, 0.0543], ["Ga", 0.5003, 0.335, 0.0529], ["Ga", 0.667, 0.6678, 0.0531], ["Ga", 0.8328, 0.9993, 0.0538], ["Ga", 0.6681, 0.1691, 0.054], ["Ga", 0.8304, 0.4991, 0.0543], ["Ga", 0.0001, 0.8335, 0.0549], ["Ga", 0.0006, 0.3322, 0.0545], ["N", 0.0, 0.5, 0.0675], ["N", 0.1667, 0.8333, 0.0675], ["N", 0.0, 0.0, 0.0675], ["N", 0.1667, 0.3333, 0.0675], ["N", 0.3333, 0.6667, 0.0675], ["N", 0.3333, 0.1667, 0.0675], ["N", 0.5, 0.5, 0.0675], ["N", 0.6667, 0.8333, 0.0675], ["N", 0.5, 0.0, 0.0675], ["N", 0.6667, 0.3333, 0.0675], ["N", 0.8333, 0.6667, 0.0675], ["N", 0.8333, 0.1667, 0.0675], ["Ga", 0.0, 0.5, 0.1084], ["Ga", 0.1667, 0.8333, 0.1084], ["Ga", 0.0, 0.0, 0.1084], ["Ga", 0.1667, 0.3333, 0.1084], ["Ga", 0.3333, 0.6667, 0.1084], ["Ga", 0.3333, 0.1667, 0.1084], ["Ga", 0.5, 0.5, 0.1084], ["Ga", 0.6667, 0.8333, 0.1084], ["Ga", 0.5, 0.0, 0.1084], ["Ga", 0.6667, 0.3333, 0.1084], ["Ga", 0.8333, 0.6667, 0.1084], ["Ga", 0.8333, 0.1667, 0.1084], ["N", 0.1667, 0.6667, 0.1217], ["N", 0.3333, 1.0, 0.1217], ["N", 0.1667, 0.1667, 0.1217], ["N", 0.3333, 0.5, 0.1217], ["N", 0.5, 0.8333, 0.1217], ["N", 0.5, 0.3333, 0.1217], ["N", 0.6667, 0.6667, 0.1217], ["N", 0.8333, 1.0, 0.1217], ["N", 0.6667, 0.1667, 0.1217], ["N", 0.8333, 0.5, 0.1217], ["N", 0.0, 0.8333, 0.1217], ["N", 1.0, 0.3333, 0.1217], ["Ga", 0.1667, 0.6667, 0.1626], ["Ga", 0.3333, 1.0, 0.1626], ["Ga", 0.1667, 0.1667, 0.1626], ["Ga", 0.3333, 0.5, 0.1626], ["Ga", 0.5, 0.8333, 0.1626], ["Ga", 0.5, 0.3333, 0.1626], ["Ga", 0.6667, 0.6667, 0.1626], ["Ga", 0.8333, 1.0, 0.1626], ["Ga", 0.6667, 0.1667, 0.1626], ["Ga", 0.8333, 0.5, 0.1626], ["Ga", 0.0, 0.8333, 0.1626], ["Ga", 1.0, 0.3333, 0.1626], ["N", 0.0, 0.5, 0.1759], ["N", 0.1667, 0.8333, 0.1759], ["N", 0.0, 0.0, 0.1759], ["N", 0.1667, 0.3333, 0.1759], ["N", 0.3333, 0.6667, 0.1759], ["N", 0.3333, 0.1667, 0.1759], ["N", 0.5, 0.5, 0.1759], ["N", 0.6667, 0.8333, 0.1759], ["N", 0.5, 0.0, 0.1759], ["N", 0.6667, 0.3333, 0.1759], ["N", 0.8333, 0.6667, 0.1759], ["N", 0.8333, 0.1667, 0.1759], ["Ga", 0.0, 0.5, 0.2167], ["Ga", 0.1667, 0.8333, 0.2167], ["Ga", 0.0, 0.0, 0.2167], ["Ga", 0.1667, 0.3333, 0.2167], ["Ga", 0.3333, 0.6667, 0.2167], ["Ga", 0.3333, 0.1667, 0.2167], ["Ga", 0.5, 0.5, 0.2167], ["Ga", 0.6667, 0.8333, 0.2167], ["Ga", 0.5, 0.0, 0.2167], ["Ga", 0.6667, 0.3333, 0.2167], ["Ga", 0.8333, 0.6667, 0.2167], ["Ga", 0.8333, 0.1667, 0.2167], ["N", 0.1667, 0.6667, 0.2301], ["N", 0.3333, 1.0, 0.2301], ["N", 0.1667, 0.1667, 0.2301], ["N", 0.3333, 0.5, 0.2301], ["N", 0.5, 0.8333, 0.2301], ["N", 0.5, 0.3333, 0.2301], ["N", 0.6667, 0.6667, 0.2301], ["N", 0.8333, 1.0, 0.2301], ["N", 0.6667, 0.1667, 0.2301], ["N", 0.8333, 0.5, 0.2301], ["N", 0.0, 0.8333, 0.2301], ["N", 1.0, 0.3333, 0.2301], ["H", 0.3333, 1.0, 0.2514], ["H", 0.1667, 0.1667, 0.2514], ["H", 0.3333, 0.5, 0.2514], ["H", 0.5, 0.8333, 0.2514], ["H", 0.6667, 0.6667, 0.2514], ["H", 0.6667, 0.1667, 0.2514], ["H", 0.8333, 0.5, 0.2514], ["H", 0.0, 0.8333, 0.2514], ["H", 1.0, 0.3333, 0.2514], ["O", 0.344, 0.3425, 0.7454], ["O", 0.4852, 0.3724, 0.9127], ["O", 0.9878, 0.05, 0.6221], ["Ge", 0.6018, 0.173, 0.7772], ["O", 0.572, 0.7028, 0.9015], ["O", 0.1231, 0.657, 0.6515], ["O", 0.361, 0.7318, 0.6849], ["O", 0.4258, 0.0909, 0.7662], ["Ge", 0.0776, 0.508, 0.9048], ["O", 0.3988, 0.5356, 0.7897], ["O", 0.0209, 0.9785, 0.9647], ["O", 0.6174, 0.2153, 0.8123], ["Ge", 0.2444, 0.407, 0.8055], ["O", 0.86, 0.822, 0.792], ["Ge", 0.11, 0.8117, 0.6599], ["O", 0.6246, 0.5502, 0.76], ["O", 0.2808, 0.9494, 0.6705], ["O", 0.6078, 0.8364, 0.9569], ["O", 0.5771, 0.33, 0.6696], ["O", 0.503, 0.0531, 0.8619], ["O", 0.4491, 0.7357, 0.8529], ["O", 0.0565, 0.2003, 0.7251], ["O", 0.3849, 0.1727, 0.6235], ["O", 0.7173, 0.315, 0.8845], ["O", 0.3525, 0.1957, 0.9604], ["Ge", 0.005, 0.8325, 0.809], ["O", 0.7054, 0.6361, 0.669], ["Ge", 0.1757, 0.1442, 0.8414], ["O", 0.1823, 0.8481, 0.9621], ["O", 0.623, 0.105, 0.6641], ["O", 0.9888, 0.1164, 0.9161], ["Ge", 0.8506, 0.3446, 0.8606], ["O", 0.7734, 0.9846, 0.8236], ["O", 0.1442, 0.3139, 0.9613], ["O", 0.7038, 0.3243, 0.7586], ["O", 0.7314, 0.361, 0.6223], ["O", 0.4778, 0.9774, 0.6214], ["Ge", 0.6962, 0.2851, 0.6561], ["Ge", 0.2506, 0.3502, 0.6552], ["O", 0.7712, 0.4824, 0.7158], ["Ge", 0.489, 0.1629, 0.8375], ["O", 0.651, 0.3466, 0.9593], ["O", 0.9906, 0.4427, 0.7388], ["Ge", 0.8151, 0.3603, 0.7296], ["O", 0.6656, 0.0337, 0.9106], ["O", 0.7911, 0.9723, 0.7352], ["O", 0.5839, 0.5071, 0.6207], ["Ge", 0.2709, 0.6193, 0.8558], ["O", 0.4156, 0.4498, 0.6704], ["Ge", 0.1662, 0.2387, 0.7539], ["O", 0.5139, 0.0255, 0.9653], ["O", 0.8063, 0.1681, 0.8649], ["Ge", 0.653, 0.0145, 0.6362], ["O", 0.7981, 0.1575, 0.6224], ["Ge", 0.2473, 0.7501, 0.9428], ["O", 0.8397, 0.1504, 0.9623], ["O", 0.9995, 0.7011, 0.6876], ["Ge", 0.7789, 0.6025, 0.7416], ["Ge", 0.4988, 0.2636, 0.9389], ["O", 0.7899, 0.2096, 0.7129], ["O", 0.1515, 0.8658, 0.7884], ["Ge", 0.2742, 0.0436, 0.7848], ["O", 0.2864, 0.6489, 0.9642], ["Ge", 0.9206, 0.9414, 0.9085], ["O", 0.8427, 0.9248, 0.876], ["Ge", 0.3662, 0.7268, 0.7214], ["O", 0.4256, 0.4838, 0.8657], ["Ge", 0.0127, 0.8326, 0.9487], ["O", 0.6562, 0.8653, 0.6268], ["O", 0.16, 0.0907, 0.7691], ["Ge", 0.6417, 0.9247, 0.7551], ["Ge", 0.9992, 0.0535, 0.6574], ["O", 0.3551, 0.6649, 0.626], ["Ge", 0.8827, 0.1175, 0.7137], ["O", 0.5305, 0.3219, 0.8524], ["O", 0.9141, 0.6528, 0.6256], ["O", 0.0548, 0.9676, 0.8338], ["O", 0.1133, 0.5859, 0.7897], ["O", 0.8043, 0.8047, 0.9318], ["Ge", 0.3517, 0.0164, 0.6372], ["O", 0.9303, 0.6448, 0.761], ["O", 0.9792, 0.3544, 0.9224], ["Ge", 0.2639, 0.6224, 0.6569], ["O", 0.1623, 0.1816, 0.6696], ["Ge", 0.6217, 0.7028, 0.9359], ["O", 0.8156, 0.7499, 0.7211], ["O", 0.0218, 0.4536, 0.6173], ["O", 0.2664, 0.1788, 0.8734], ["O", 0.4259, 0.6127, 0.7306], ["O", 0.9839, 0.4976, 0.8752], ["Ge", 0.5712, 0.4758, 0.6559], ["Ge", 0.8735, 0.0627, 0.8531], ["Ge", 0.9391, 0.5152, 0.6381], ["O", 0.6106, 0.7975, 0.7806], ["O", 0.8649, 0.4103, 0.6681], ["O", 0.2146, 0.7114, 0.7366], ["O", 0.323, 0.078, 0.8212], ["Ge", 0.4268, 0.3361, 0.8784], ["O", 0.0438, 0.8848, 0.9134], ["Ge", 0.5526, 0.9493, 0.9384], ["O", 0.667, 0.7002, 0.838], ["Ge", 0.7197, 0.8194, 0.8096], ["O", 0.6801, 0.073, 0.774], ["O", 0.8999, 0.4046, 0.8263], ["Ge", 0.9916, 0.2276, 0.9422], ["Ge", 0.4523, 0.5167, 0.7562], ["O", 0.0465, 0.1904, 0.849], ["O", 0.0931, 0.647, 0.9249], ["O", 0.9821, 0.8869, 0.6666], ["O", 0.18, 0.8859, 0.6234], ["Ge", 0.0355, 0.5822, 0.822], ["O", 0.194, 0.474, 0.8328], ["O", 0.9394, 0.6687, 0.8237], ["Ge", 0.5471, 0.6624, 0.8656], ["O", 0.3918, 0.8404, 0.9215], ["O", 0.4995, 0.8878, 0.7338], ["Ge", 0.0653, 0.6036, 0.7562], ["O", 0.4923, 0.1328, 0.9168], ["O", 0.256, 0.3447, 0.6194], ["Ge", 0.857, 0.7286, 0.6872], ["O", 0.8717, 0.0587, 0.6787], ["O", 0.1742, 0.4474, 0.6674], ["O", 0.2789, 0.2773, 0.8174], ["O", 0.1791, 0.6978, 0.8434], ["O", 0.2426, 0.5596, 0.8907], ["O", 0.1187, 0.3238, 0.779], ["O", 0.5466, 0.5625, 0.9584], ["Ge", 0.6092, 0.1352, 0.8914], ["O", 0.9021, 0.6724, 0.9644]]}, "structure_after_r2scan": {"lattice_angstrom": [[9.567, 5.524, 0.0], [-9.567, 5.524, 0.0], [0.0, 0.0, 47.93]], "sites_fractional": [["Ga", 0.0022, 0.4912, 0.5813], ["Ga", 0.1617, 0.8319, 0.5833], ["Ga", 0.997, 0.0023, 0.5855], ["Ga", 0.1708, 0.3313, 0.5854], ["Ga", 0.3329, 0.6634, 0.588], ["Ga", 0.3357, 0.1689, 0.5857], ["Ga", 0.5013, 0.4985, 0.5869], ["Ga", 0.6659, 0.8355, 0.5879], ["Ga", 0.4945, 0.9958, 0.5814], ["Ga", 0.6681, 0.3333, 0.5856], ["Ga", 0.8372, 0.6602, 0.5889], ["Ga", 0.8324, 0.1653, 0.5851], ["N", 0.1689, 0.6674, 0.5725], ["N", 0.3293, 0.9986, 0.571], ["N", 0.1679, 0.1626, 0.5719], ["N", 0.3373, 0.5023, 0.5724], ["N", 0.4978, 0.8286, 0.5723], ["N", 0.5017, 0.333, 0.5721], ["N", 0.6727, 0.6705, 0.5746], ["N", 0.8291, 0.9976, 0.5718], ["N", 0.6634, 0.1653, 0.5714], ["N", 0.835, 0.499, 0.5716], ["N", 0.9941, 0.8316, 0.5731], ["N", 0.0023, 0.3228, 0.5703], ["Ga", 0.1686, 0.6675, 0.5313], ["Ga", 0.3327, 0.0007, 0.5306], ["Ga", 0.1669, 0.1661, 0.5314], ["Ga", 0.3344, 0.5008, 0.5318], ["Ga", 0.5, 0.8313, 0.5315], ["Ga", 0.5002, 0.3335, 0.5316], ["Ga", 0.6682, 0.668, 0.5328], ["Ga", 0.8321, 0.9993, 0.5315], ["Ga", 0.667, 0.1675, 0.531], ["Ga", 0.8327, 0.5006, 0.5312], ["Ga", 0.9977, 0.8328, 0.5318], ["Ga", 0.0005, 0.3306, 0.5304], ["N", 0.0, 0.5, 0.5178], ["N", 0.1667, 0.8333, 0.5178], ["N", 0.0, 0.0, 0.5178], ["N", 0.1667, 0.3333, 0.5178], ["N", 0.3333, 0.6667, 0.5178], ["N", 0.3333, 0.1667, 0.5178], ["N", 0.5, 0.5, 0.5178], ["N", 0.6667, 0.8333, 0.5178], ["N", 0.5, 0.0, 0.5178], ["N", 0.6667, 0.3333, 0.5178], ["N", 0.8333, 0.6667, 0.5178], ["N", 0.8333, 0.1667, 0.5178], ["Ga", 0.0, 0.5, 0.477], ["Ga", 0.1667, 0.8333, 0.477], ["Ga", 0.0, 0.0, 0.477], ["Ga", 0.1667, 0.3333, 0.477], ["Ga", 0.3333, 0.6667, 0.477], ["Ga", 0.3333, 0.1667, 0.477], ["Ga", 0.5, 0.5, 0.477], ["Ga", 0.6667, 0.8333, 0.477], ["Ga", 0.5, 0.0, 0.477], ["Ga", 0.6667, 0.3333, 0.477], ["Ga", 0.8333, 0.6667, 0.477], ["Ga", 0.8333, 0.1667, 0.477], ["N", 0.1667, 0.6667, 0.4637], ["N", 0.3333, 1.0, 0.4637], ["N", 0.1667, 0.1667, 0.4637], ["N", 0.3333, 0.5, 0.4637], ["N", 0.5, 0.8333, 0.4637], ["N", 0.5, 0.3333, 0.4637], ["N", 0.6667, 0.6667, 0.4637], ["N", 0.8333, 1.0, 0.4637], ["N", 0.6667, 0.1667, 0.4637], ["N", 0.8333, 0.5, 0.4637], ["N", 0.0, 0.8333, 0.4637], ["N", 1.0, 0.3333, 0.4637], ["Ga", 0.1667, 0.6667, 0.4228], ["Ga", 0.3333, 1.0, 0.4228], ["Ga", 0.1667, 0.1667, 0.4228], ["Ga", 0.3333, 0.5, 0.4228], ["Ga", 0.5, 0.8333, 0.4228], ["Ga", 0.5, 0.3333, 0.4228], ["Ga", 0.6667, 0.6667, 0.4228], ["Ga", 0.8333, 1.0, 0.4228], ["Ga", 0.6667, 0.1667, 0.4228], ["Ga", 0.8333, 0.5, 0.4228], ["Ga", 0.0, 0.8333, 0.4228], ["Ga", 1.0, 0.3333, 0.4228], ["N", 0.0, 0.5, 0.4095], ["N", 0.1667, 0.8333, 0.4095], ["N", 0.0, 0.0, 0.4095], ["N", 0.1667, 0.3333, 0.4095], ["N", 0.3333, 0.6667, 0.4095], ["N", 0.3333, 0.1667, 0.4095], ["N", 0.5, 0.5, 0.4095], ["N", 0.6667, 0.8333, 0.4095], ["N", 0.5, 0.0, 0.4095], ["N", 0.6667, 0.3333, 0.4095], ["N", 0.8333, 0.6667, 0.4095], ["N", 0.8333, 0.1667, 0.4095], ["Ga", 0.0, 0.5, 0.3686], ["Ga", 0.1667, 0.8333, 0.3686], ["Ga", 0.0, 0.0, 0.3686], ["Ga", 0.1667, 0.3333, 0.3686], ["Ga", 0.3333, 0.6667, 0.3686], ["Ga", 0.3333, 0.1667, 0.3686], ["Ga", 0.5, 0.5, 0.3686], ["Ga", 0.6667, 0.8333, 0.3686], ["Ga", 0.5, 0.0, 0.3686], ["Ga", 0.6667, 0.3333, 0.3686], ["Ga", 0.8333, 0.6667, 0.3686], ["Ga", 0.8333, 0.1667, 0.3686], ["N", 0.1667, 0.6667, 0.3553], ["N", 0.3333, 1.0, 0.3553], ["N", 0.1667, 0.1667, 0.3553], ["N", 0.3333, 0.5, 0.3553], ["N", 0.5, 0.8333, 0.3553], ["N", 0.5, 0.3333, 0.3553], ["N", 0.6667, 0.6667, 0.3553], ["N", 0.8333, 1.0, 0.3553], ["N", 0.6667, 0.1667, 0.3553], ["N", 0.8333, 0.5, 0.3553], ["N", 0.0, 0.8333, 0.3553], ["N", 1.0, 0.3333, 0.3553], ["H", 0.3333, 1.0, 0.334], ["H", 0.1667, 0.1667, 0.334], ["H", 0.3333, 0.5, 0.334], ["H", 0.5, 0.8333, 0.334], ["H", 0.6667, 0.6667, 0.334], ["H", 0.6667, 0.1667, 0.334], ["H", 0.8333, 0.5, 0.334], ["H", 0.0, 0.8333, 0.334], ["H", 1.0, 0.3333, 0.334], ["Ga", 0.9983, 0.5016, 0.0058], ["Ga", 0.1697, 0.8387, 0.0021], ["Ga", 0.0011, 0.9988, 0.0012], ["Ga", 0.1658, 0.3304, 0.9983], ["Ga", 0.3284, 0.6635, 0.0007], ["Ga", 0.3338, 0.1714, 0.9985], ["Ga", 0.5061, 0.5073, 0.9966], ["Ga", 0.6623, 0.836, 0.9992], ["Ga", 0.5008, 0.0025, 0.0027], ["Ga", 0.6597, 0.3305, 0.9968], ["Ga", 0.8398, 0.6687, 0.9997], ["Ga", 0.8317, 0.1657, 1.0], ["N", 0.1645, 0.6691, 0.0148], ["N", 0.3345, 0.0052, 0.014], ["N", 0.1669, 0.1673, 0.0136], ["N", 0.3349, 0.4986, 0.0117], ["N", 0.4965, 0.8305, 0.0137], ["N", 0.501, 0.3403, 0.0124], ["N", 0.6718, 0.673, 0.0116], ["N", 0.8306, 0.9974, 0.0132], ["N", 0.669, 0.1713, 0.0135], ["N", 0.8275, 0.4954, 0.0128], ["N", 0.0025, 0.8332, 0.0151], ["N", 0.0004, 0.3347, 0.0132], ["Ga", 0.1674, 0.6682, 0.0554], ["Ga", 0.3334, 0.0018, 0.0544], ["Ga", 0.1675, 0.1669, 0.0538], ["Ga", 0.3341, 0.4987, 0.0531], ["Ga", 0.5, 0.8329, 0.0544], ["Ga", 0.5001, 0.3346, 0.053], ["Ga", 0.667, 0.6675, 0.0532], ["Ga", 0.8327, 0.999, 0.054], ["Ga", 0.6677, 0.1687, 0.0539], ["Ga", 0.8303, 0.4987, 0.0542], ["Ga", 0.0002, 0.8334, 0.0548], ["Ga", 0.0004, 0.3321, 0.0544], ["N", 0.0, 0.5, 0.0675], ["N", 0.1667, 0.8333, 0.0675], ["N", 0.0, 0.0, 0.0675], ["N", 0.1667, 0.3333, 0.0675], ["N", 0.3333, 0.6667, 0.0675], ["N", 0.3333, 0.1667, 0.0675], ["N", 0.5, 0.5, 0.0675], ["N", 0.6667, 0.8333, 0.0675], ["N", 0.5, 0.0, 0.0675], ["N", 0.6667, 0.3333, 0.0675], ["N", 0.8333, 0.6667, 0.0675], ["N", 0.8333, 0.1667, 0.0675], ["Ga", 0.0, 0.5, 0.1084], ["Ga", 0.1667, 0.8333, 0.1084], ["Ga", 0.0, 0.0, 0.1084], ["Ga", 0.1667, 0.3333, 0.1084], ["Ga", 0.3333, 0.6667, 0.1084], ["Ga", 0.3333, 0.1667, 0.1084], ["Ga", 0.5, 0.5, 0.1084], ["Ga", 0.6667, 0.8333, 0.1084], ["Ga", 0.5, 0.0, 0.1084], ["Ga", 0.6667, 0.3333, 0.1084], ["Ga", 0.8333, 0.6667, 0.1084], ["Ga", 0.8333, 0.1667, 0.1084], ["N", 0.1667, 0.6667, 0.1217], ["N", 0.3333, 1.0, 0.1217], ["N", 0.1667, 0.1667, 0.1217], ["N", 0.3333, 0.5, 0.1217], ["N", 0.5, 0.8333, 0.1217], ["N", 0.5, 0.3333, 0.1217], ["N", 0.6667, 0.6667, 0.1217], ["N", 0.8333, 1.0, 0.1217], ["N", 0.6667, 0.1667, 0.1217], ["N", 0.8333, 0.5, 0.1217], ["N", 0.0, 0.8333, 0.1217], ["N", 1.0, 0.3333, 0.1217], ["Ga", 0.1667, 0.6667, 0.1626], ["Ga", 0.3333, 1.0, 0.1626], ["Ga", 0.1667, 0.1667, 0.1626], ["Ga", 0.3333, 0.5, 0.1626], ["Ga", 0.5, 0.8333, 0.1626], ["Ga", 0.5, 0.3333, 0.1626], ["Ga", 0.6667, 0.6667, 0.1626], ["Ga", 0.8333, 1.0, 0.1626], ["Ga", 0.6667, 0.1667, 0.1626], ["Ga", 0.8333, 0.5, 0.1626], ["Ga", 0.0, 0.8333, 0.1626], ["Ga", 1.0, 0.3333, 0.1626], ["N", 0.0, 0.5, 0.1759], ["N", 0.1667, 0.8333, 0.1759], ["N", 0.0, 0.0, 0.1759], ["N", 0.1667, 0.3333, 0.1759], ["N", 0.3333, 0.6667, 0.1759], ["N", 0.3333, 0.1667, 0.1759], ["N", 0.5, 0.5, 0.1759], ["N", 0.6667, 0.8333, 0.1759], ["N", 0.5, 0.0, 0.1759], ["N", 0.6667, 0.3333, 0.1759], ["N", 0.8333, 0.6667, 0.1759], ["N", 0.8333, 0.1667, 0.1759], ["Ga", 0.0, 0.5, 0.2167], ["Ga", 0.1667, 0.8333, 0.2167], ["Ga", 0.0, 0.0, 0.2167], ["Ga", 0.1667, 0.3333, 0.2167], ["Ga", 0.3333, 0.6667, 0.2167], ["Ga", 0.3333, 0.1667, 0.2167], ["Ga", 0.5, 0.5, 0.2167], ["Ga", 0.6667, 0.8333, 0.2167], ["Ga", 0.5, 0.0, 0.2167], ["Ga", 0.6667, 0.3333, 0.2167], ["Ga", 0.8333, 0.6667, 0.2167], ["Ga", 0.8333, 0.1667, 0.2167], ["N", 0.1667, 0.6667, 0.2301], ["N", 0.3333, 1.0, 0.2301], ["N", 0.1667, 0.1667, 0.2301], ["N", 0.3333, 0.5, 0.2301], ["N", 0.5, 0.8333, 0.2301], ["N", 0.5, 0.3333, 0.2301], ["N", 0.6667, 0.6667, 0.2301], ["N", 0.8333, 1.0, 0.2301], ["N", 0.6667, 0.1667, 0.2301], ["N", 0.8333, 0.5, 0.2301], ["N", 0.0, 0.8333, 0.2301], ["N", 1.0, 0.3333, 0.2301], ["H", 0.3333, 1.0, 0.2514], ["H", 0.1667, 0.1667, 0.2514], ["H", 0.3333, 0.5, 0.2514], ["H", 0.5, 0.8333, 0.2514], ["H", 0.6667, 0.6667, 0.2514], ["H", 0.6667, 0.1667, 0.2514], ["H", 0.8333, 0.5, 0.2514], ["H", 0.0, 0.8333, 0.2514], ["H", 1.0, 0.3333, 0.2514], ["O", 0.3327, 0.3237, 0.7453], ["O", 0.4733, 0.359, 0.9125], ["O", 0.9772, 0.0417, 0.6219], ["Ge", 0.5921, 0.1534, 0.7786], ["O", 0.5609, 0.6853, 0.9017], ["O", 0.1161, 0.6478, 0.6509], ["O", 0.3489, 0.7193, 0.6858], ["O", 0.4163, 0.0694, 0.7671], ["Ge", 0.0608, 0.4962, 0.9058], ["O", 0.3863, 0.5142, 0.7904], ["O", 0.0132, 0.9732, 0.9643], ["O", 0.6046, 0.1851, 0.8141], ["Ge", 0.2307, 0.3856, 0.8057], ["O", 0.8464, 0.8104, 0.7926], ["Ge", 0.0866, 0.7951, 0.6565], ["O", 0.6111, 0.5389, 0.7592], ["O", 0.2569, 0.9334, 0.6694], ["O", 0.5993, 0.8214, 0.9573], ["O", 0.5683, 0.3266, 0.6696], ["O", 0.4851, 0.029, 0.8634], ["O", 0.4306, 0.7138, 0.8537], ["O", 0.0441, 0.181, 0.7252], ["O", 0.3783, 0.166, 0.6237], ["O", 0.6951, 0.295, 0.8851], ["O", 0.3432, 0.1883, 0.961], ["Ge", 0.99, 0.8158, 0.8091], ["O", 0.686, 0.6317, 0.67], ["Ge", 0.1588, 0.1251, 0.8418], ["O", 0.1785, 0.8433, 0.9617], ["O", 0.6132, 0.1003, 0.6642], ["O", 0.9771, 0.1115, 0.915], ["Ge", 0.8316, 0.3285, 0.862], ["O", 0.7518, 0.9669, 0.8244], ["O", 0.1368, 0.3011, 0.9612], ["O", 0.6941, 0.3089, 0.761], ["O", 0.7262, 0.3617, 0.6229], ["O", 0.4686, 0.9716, 0.6216], ["Ge", 0.6864, 0.2804, 0.6563], ["Ge", 0.2376, 0.3407, 0.6552], ["O", 0.7543, 0.461, 0.7167], ["Ge", 0.4724, 0.1371, 0.8384], ["O", 0.6418, 0.3317, 0.9589], ["O", 0.9794, 0.4312, 0.7392], ["Ge", 0.802, 0.3439, 0.7315], ["O", 0.6558, 0.0241, 0.9117], ["O", 0.7763, 0.952, 0.7341], ["O", 0.5759, 0.5055, 0.6211], ["Ge", 0.2527, 0.5947, 0.8562], ["O", 0.4016, 0.4398, 0.6705], ["Ge", 0.1552, 0.2187, 0.7539], ["O", 0.5001, 0.0083, 0.9654], ["O", 0.7933, 0.1544, 0.8659], ["Ge", 0.6442, 0.0101, 0.6365], ["O", 0.7884, 0.1532, 0.6224], ["Ge", 0.2406, 0.7419, 0.9427], ["O", 0.8311, 0.1356, 0.9627], ["O", 0.979, 0.6842, 0.6847], ["Ge", 0.7655, 0.5869, 0.7413], ["Ge", 0.4873, 0.252, 0.9391], ["O", 0.7781, 0.1951, 0.7141], ["O", 0.1347, 0.8455, 0.7883], ["Ge", 0.2625, 0.0225, 0.785], ["O", 0.2715, 0.6367, 0.9646], ["Ge", 0.9129, 0.9354, 0.9085], ["O", 0.8325, 0.913, 0.8761], ["Ge", 0.3501, 0.7106, 0.7223], ["O", 0.4117, 0.4649, 0.8653], ["Ge", 0.0099, 0.8291, 0.9485], ["O", 0.6504, 0.8628, 0.6268], ["O", 0.151, 0.0711, 0.7686], ["Ge", 0.6306, 0.9074, 0.7551], ["Ge", 0.9863, 0.0452, 0.6572], ["O", 0.3492, 0.6595, 0.6263], ["Ge", 0.8699, 0.1026, 0.7141], ["O", 0.5094, 0.2967, 0.8523], ["O", 0.9153, 0.6528, 0.627], ["O", 0.0423, 0.9477, 0.8346], ["O", 0.0939, 0.5659, 0.7906], ["O", 0.797, 0.7977, 0.9313], ["Ge", 0.3388, 0.0073, 0.6375], ["O", 0.9156, 0.6307, 0.7612], ["O", 0.9662, 0.3507, 0.926], ["Ge", 0.2563, 0.6147, 0.6571], ["O", 0.1498, 0.1719, 0.6694], ["Ge", 0.616, 0.6904, 0.9359], ["O", 0.807, 0.7361, 0.7212], ["O", 0.0109, 0.4439, 0.6171], ["O", 0.2468, 0.162, 0.8741], ["O", 0.3994, 0.5885, 0.7314], ["O", 0.9596, 0.4822, 0.8773], ["Ge", 0.5586, 0.4703, 0.6561], ["Ge", 0.8569, 0.0484, 0.8532], ["Ge", 0.9324, 0.5061, 0.639], ["O", 0.5956, 0.781, 0.781], ["O", 0.8564, 0.3986, 0.6685], ["O", 0.2021, 0.7014, 0.738], ["O", 0.309, 0.0543, 0.8214], ["Ge", 0.4102, 0.3165, 0.8785], ["O", 0.0389, 0.8823, 0.9132], ["Ge", 0.545, 0.9337, 0.9393], ["O", 0.6522, 0.6837, 0.8383], ["Ge", 0.7041, 0.8036, 0.8101], ["O", 0.6768, 0.0607, 0.7729], ["O", 0.8812, 0.3877, 0.8278], ["Ge", 0.9825, 0.2177, 0.9426], ["Ge", 0.4367, 0.498, 0.7565], ["O", 0.0294, 0.1723, 0.8472], ["O", 0.0887, 0.6458, 0.9236], ["O", 0.9647, 0.8771, 0.6658], ["O", 0.1718, 0.8799, 0.6217], ["Ge", 0.0167, 0.5635, 0.8229], ["O", 0.1785, 0.4525, 0.8327], ["O", 0.9229, 0.6521, 0.8239], ["Ge", 0.5321, 0.6436, 0.8659], ["O", 0.3868, 0.8249, 0.9216], ["O", 0.488, 0.8699, 0.734], ["Ge", 0.0516, 0.5907, 0.7571], ["O", 0.4704, 0.1157, 0.9173], ["O", 0.2458, 0.3361, 0.6195], ["Ge", 0.8432, 0.7201, 0.6867], ["O", 0.8591, 0.051, 0.6786], ["O", 0.1615, 0.4386, 0.6668], ["O", 0.2643, 0.2548, 0.8174], ["O", 0.1605, 0.674, 0.8444], ["O", 0.2192, 0.5304, 0.8907], ["O", 0.1071, 0.3039, 0.7788], ["O", 0.5453, 0.5506, 0.9585], ["Ge", 0.5885, 0.1163, 0.8927], ["O", 0.8983, 0.6684, 0.964]]}, "definitions": "The barrier for holes is the channel's valence edge less the insulator's, and that for electrons is the insulator's conduction edge less the channel's. By our own rule, the glass's valence edge passes over one filled level for every 20 anions, which in oxides usually puts it 0.2 to 0.7 eV under the highest, and with nitrogen can put it further. Its conduction edge passes over up to as many empty levels that are spread over fewer than ten atoms.", "run_times": ["r²SCAN and HSE06 on the channel's crystal (4 atoms): 11 s on 16 vCPUs (Intel Xeon).", "melt, quench and vibrations of the glass with PET-MAD, 6 runs (114 atoms): 2,234 to 2,953 s each on 4 vCPUs (AMD EPYC).", "r²SCAN relaxation of the glass in the DFT code, 6 runs (114 atoms): 148 to 634 s each on 16 vCPUs (AMD EPYC, Intel Xeon).", "levels of the glass in the DFT code, once with HSE06 and twice with dielectric-dependent PBE0, 6 runs (114 atoms): 408 to 4,064 s each on 16 vCPUs (AMD EPYC, Intel Xeon).", "melt and quench of the insulator on the channel with PET-MAD, 10 runs (297 atoms): 1,083 to 3,598 s each on 16 vCPUs (AMD EPYC).", "r²SCAN relaxation of the stack in the DFT code, 10 runs (387 atoms): 411 to 898 s each on 16 vCPUs (AMD EPYC, Intel Xeon)."]}